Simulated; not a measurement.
{"formula": "Ba2GaSe4", "space_group": "P2_1/c", "property": "relaxed structure and ground state", "method": {"name": "RPBE", "program": "dft", "in_general": "The crystal is relaxed with density functional theory in a plane-wave PAW code, using RPBE, a GGA functional, with spin. DFT starts from a learned potential's guess (PET-MAD or PET-OMat) where that lies near the starting structure, and from the starting structure too where the guess goes far. A few collinear magnetic orders are tried wherever a moment survives, and the relaxation keeps the starting symmetry unless such an order lowers it. All this is at 0 K, for perfectly ordered crystals, without zero-point energy, spin–orbit coupling, a Hubbard U or long-range dispersion forces."}, "values": {"volume_Å3_per_atom": 33.48, "density_g_per_cm3": 4.68, "formation_energy_eV_per_atom": -1.402, "band_gap_eV": 1.27, "least_direct_gap_eV": 1.27, "magnetic_order": "none"}, "structure": {"cell": {"a": 13.573, "b": 6.625, "c": 21.509, "beta": 104.21}, "sites": [["Ba", "4e", 0.0326, 0.2318, 0.1871], ["Ba", "4e", 0.1201, 0.2394, 0.461], ["Ba", "4e", 0.358, 0.7458, 0.4534], ["Ba", "4e", 0.3928, 0.2295, 0.2827], ["Ga", "4e", 0.1974, 0.687, 0.5973], ["Ga", "4e", 0.3845, 0.1786, 0.5983], ["Se", "4e", 0.0795, 0.7278, 0.1599], ["Se", "4e", 0.1158, 0.736, 0.4818], ["Se", "4e", 0.1856, 0.0514, 0.3245], ["Se", "4e", 0.1871, 0.0833, 0.8223], ["Se", "4e", 0.2291, 0.1814, 0.1242], ["Se", "4e", 0.3736, 0.6898, 0.1147], ["Se", "4e", 0.3832, 0.2468, 0.4876], ["Se", "4e", 0.4596, 0.7354, 0.323]], "relaxed_in": "RPBE", "starting_structure": "a calculated one from the Materials Project", "before_relaxation": {"space_group": "P2_1/c", "cell": {"a": 13.436, "b": 6.541, "c": 21.035, "beta": 104.29}, "sites": [["Ba", "4e", 0.0275, 0.2315, 0.1876], ["Ba", "4e", 0.1184, 0.2372, 0.462], ["Ba", "4e", 0.3542, 0.7432, 0.4515], ["Ba", "4e", 0.3932, 0.235, 0.2838], ["Ga", "4e", 0.1965, 0.6831, 0.5998], ["Ga", "4e", 0.3849, 0.1769, 0.5982], ["Se", "4e", 0.0793, 0.7272, 0.1644], ["Se", "4e", 0.1108, 0.735, 0.4827], ["Se", "4e", 0.1867, 0.0503, 0.3258], ["Se", "4e", 0.1879, 0.0802, 0.8251], ["Se", "4e", 0.2286, 0.1868, 0.1258], ["Se", "4e", 0.3726, 0.693, 0.1157], ["Se", "4e", 0.3837, 0.2453, 0.4857], ["Se", "4e", 0.4579, 0.7362, 0.3218]]}}, "notes_on_the_results": {"notes": ["Relaxed Ba₂GaSe₄: space group P2_1/c, 56 atoms in the primitive cell, 33.48 Å³ per atom, 4.68 g/cm³", "Neighbours: Ba1 has 9 Se at 3.29 to 3.95 Å. Ba2 has 8 Se at 3.26 to 3.70 Å. Ba3 has 8 Se at 3.39 to 3.86 Å [BaSe₈ triangular dodecahedron]. Ba4 has 7 Se at 3.35 to 3.60 Å. Ga1 and Ga2 have 4 Se at 2.40 to 2.52 Å [GaSe₄ tetrahedron, angles 100 to 126°]. Se1 has 1 Ga at 2.40 Å and 4 Ba (3 at 3.26 to 3.48 and 1 at 3.95 Å). Se2 has 1 Ga at 2.48 Å and 5 Ba at 3.32 to 3.70 Å. Se3 and Se4 have 1 Se at 2.42 Å and 5 Ba at 3.35 to 3.86 Å. Se5 has 2 Ga at 2.49 and 2.52 Å (115° apart) and 3 Ba (1 at 3.29, 1 at 3.50 and 1 at 3.60 Å). Se6 has 2 Ga at 2.47 and 2.48 Å (113° apart) and 2 Ba at 3.40 and 3.45 Å. Se7 and Se8 have 1 Ga at 2.42 to 2.43 Å and 4 Ba at 3.38 to 3.52 Å. The shortest Ba–Ga distance is 3.95 Å.", "Formation energy: −1.402 eV per atom, from bcc Ba (space group Im-3m), α-Ga (space group Cmce) and trigonal Se (space group P3_121).", "Magnetism: no moments survive from a start with parallel spins.", "Band gap (RPBE): 1.27 eV, direct, at the zone-boundary point k = (0, 0.5, 0). Here k is in the reciprocal axes of the conventional cell."]}, "run_times": {"this_calculation": ["The learned potential PET-MAD, first guess at the structure, which DFT may not use (56 atoms): 14 s on 4 vCPUs (AMD EPYC).", "RPBE single point, 2 runs (56 atoms): 38 s (24 k-points) and 49 s (8 k-points, spin-polarised) on 16 vCPUs (AMD EPYC).", "RPBE relaxation (56 atoms, 8 k-points, 7 steps): 47 s on 16 vCPUs (Intel Xeon).", "RPBE single point with band energies, 3 runs (56 atoms, 6 k-points): from 35 s (bands at 20 k-points) to 81 s (bands at 37 k-points) on 16 vCPUs (AMD EPYC), summing to 3.2 min.", "Together these used 88 vCPU-minutes."]}}